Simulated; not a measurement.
{"formula": "CuAuGa2O4", "space_group": "P-6m2", "property": "self-trapping of a carrier as a small polaron", "of": {"carrier": "hole"}, "method": {"name": "r²SCAN supercell at one k-point, searched from several distortions in PBEsol, with the carrier's self-interaction avoided by taking its energy from an orbital of the distorted, neutral cell and its forces from a run with a twentieth of it", "program": "VASP 6.6.1, with our DFT code for the permittivities", "known_error": "In 34 cases in oxides and halides, of which only three were free holes, it agreed with measurement on whether a carrier traps itself."}, "notes": ["A starting distortion around a single atom was calculated for Au and O, and for no other element.", "Only a few of the crystal's bonds and sites were distorted, so a trap elsewhere isn't ruled out.", "The values leave out spin–orbit coupling.", "The remaining notes are on the crystal's structure and ground state.", "r²SCAN binds monovalent Cu in oxides too weakly against divalent Cu and the metal, by about 0.1 eV for each Cu atom in our test against measurement. So it makes Cu₂O unstable against CuO and Cu, though the real one is stable.", "r²SCAN puts Cu's and Ag's filled d levels too high, so such a compound's gap is typically 0.8 to 1.5 eV too narrow, and can close."], "structure": {"cell": {"a": 2.986, "c": 11.879}, "sites": [["Cu", "1a", 0, 0, 0], ["Au", "1d", "1/3", "2/3", 0.5], ["Ga", "2i", "2/3", "1/3", 0.2402], ["O", "2g", 0, 0, 0.1556], ["O", "2h", "1/3", "2/3", 0.3236]], "relaxed_in": "r²SCAN", "starting_structure": "a calculated one from the Open Quantum Materials Database"}, "values": {"trapping_energy_eV": 0.0}, "ground_state": {"method": "r²SCAN", "program": "our DFT code", "energy_above_hull_meV_per_atom": 77, "magnetic_order": "none"}, "notes_on_the_results": {"notes": ["The supercell has 96 atoms, and its images lie 10.3 Å apart. In that cell, at one mean-value k-point, away from Γ, VASP relaxed six starting distortions with PBEsol, in which none bound the hole, and then the likeliest of them with r²SCAN. In r²SCAN, at that k-point, the undistorted cell's highest filled orbital is 75% on Au, 15% on O and 8% on Cu, counting only what lies within spheres about the atoms.", "No self-trapped hole was found. From the likeliest starting structure it spread too far to count as localised in both functionals, even when the forces that it exerts on the atoms were artificially increased. So the trapping energy is given as 0. A large polaron, wider than the cell, isn't ruled out."]}, "run_times": {"this_property": ["Our DFT code, r²SCAN single point (8 atoms, 128 k-points): 10 s on 4 vCPUs (Intel Xeon).", "Our DFT code, r²SCAN DFPT Γ-point phonons, permittivity and Born charges with their ground state (8 atoms, 243 k-points, further k-points of its own for the field's response): 52 s on 16 vCPUs (Intel Xeon)."]}}